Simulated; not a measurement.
{"formula": "La3RhC4", "space_group": "C2/m", "property": "Bader charges", "method": {"name": "r²SCAN, with Bader's analysis of the density", "program": "our DFT code", "known_error": "In our tests on over 100 crystals, our DFT code's and VASP's mean charges of an element differed by 0.01 e in the median, and by about 0.3 e at most, in perchlorates, where our DFT code's match a calculation with all the electrons."}, "notes": ["A Bader charge is not an oxidation state: in a salt it's usually smaller, and in an alloy it also counts how the atoms share the space.", "Our own script averages the atoms' charges, and gives any maximum of the density on a bond between two like atoms of a non-metal or metalloid to those atoms.", "Electrons between the atoms, as in an electride, count as an atom's unless the density has a maximum there."], "values": {"mean_charges_e": {"La": 1.48, "Rh": -0.58, "C": -0.97}, "mean_basin_volumes_Å3": {"La": 22.1, "Rh": 21.2, "C": 13.9}}, "structure": {"cell": {"a": 17.053, "b": 3.858, "c": 4.386, "beta": 98.29}, "sites": [["La", "2a", 0, 0, 0], ["La", "4i", 0.1761, 0, 0.7178], ["Rh", "2d", 0, 0.5, 0.5], ["C", "4i", 0.3291, 0, 0.7728], ["C", "4i", 0.3982, 0, 0.6698]], "relaxed_in": "r²SCAN", "starting_structure": "a calculated one from the Open Quantum Materials Database"}, "ground_state": {"method": "r²SCAN", "program": "our DFT code", "energy_above_hull_meV_per_atom": 34, "magnetic_order": "none"}, "run_times": {"this_property": ["Our DFT code, r²SCAN single point with Bader charges (8 atoms, 675 k-points): 10 s on 16 vCPUs (AMD EPYC)."]}}